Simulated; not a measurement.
{"formula": "InBr", "space_group": "Cmcm", "property": "the electronic and static permittivities, Born charges and optical vibrations at Γ", "method": {"name": "the dielectric response, starting from the crystal as relaxed in RPBE", "program": "our DFT code", "run_in": "RPBE", "as_run": ["Our DFT code calculated the response to a field and the vibrations at Γ by perturbation theory in RPBE, for the relaxed crystal."], "by_quantity": ["birefringence: RPBE, of the electrons alone, at long wavelengths; in size", "refractive index: RPBE, of the electrons alone, at long wavelengths"], "in_general": "Perturbation theory gives the electronic permittivity and, except in most magnets, the Born charges. Where it can't take the ground state's functional, another stands in. Harmonic vibrations give the ions' part. Against measurements, r²SCAN's electronic permittivity was typically 5% off (HSE06's 2%), at worst 31% high or 66% low, and the top frequency 3%. Across 120 crystals, r²SCAN's static permittivity was typically 4% off below 20, and 21% above. Our DFT code gives the electrons' response and force constants. A repeat uses VASP. Our own scripts take slopes where runs give only forces or Berry phases, impose symmetry and sum rules, find the modes, and apply Gonze and Lee's formulas."}, "notes": ["Our DFT code calculated the response to a field and the vibrations at Γ by perturbation theory in RPBE, for the relaxed crystal."], "caution": "Some of these results are doubtful; see the notes after them.", "structure": {"cell": {"a": 4.859, "b": 17.141, "c": 4.885}, "sites": [["In", "4c", 0, 0.1525, 0.25], ["Br", "4c", 0, 0.3303, 0.25]], "relaxed_in": "RPBE", "starting_structure": "a measured one from the Crystallography Open Database"}, "values": {"electronic_permittivity": 3.58, "static_permittivity": null, "refractive_index": 1.892, "birefringence": 0.377, "lowest_optical_vibration_at_Γ_in_cm⁻¹": 10, "highest_vibration_at_Γ_without_the_longitudinal_shift_in_cm⁻¹": 109, "highest_vibration_at_Γ_with_the_longitudinal_shift_in_cm⁻¹": 127}, "notes_on_the_results": {"notes": ["Electronic permittivity ε∞, with the ions held: 4.02 along a, 2.67 along b and 4.05 along c, with a mean of 3.58. Well below the gap and above the vibrations, the mean gives a refractive index of 1.892, and the birefringence is 0.377. Light that passes straight through the layers has indices of 2.005 and 2.012, which differ by 0.007.", "Born charges in e, as means over directions: In +1.61 (principal values +1.03, +1.89 and +1.91), Br −1.61 (principal values −1.91, −1.89 and −1.03).", "The static permittivity is too unsure to count as a result. A polar vibration, at 14 cm⁻¹, is too near zero to tell whether the crystal would distort, since for such a vibration a real frequency under 20 cm⁻¹ can't be told from an imaginary one. As calculated, the static permittivity would be 158 along a, 3.59 along b and 190 along c, with a mean of 117. The polar vibrations' mean frequency, weighted by what each adds and taken over inverse squares, is only roughly 15 cm⁻¹.", "Optical vibrations at Γ, without the longitudinal shift, in cm⁻¹: 10, 10, 14*, 15*, 37, 37, 46, 81, 109*. Those marked * are infrared-active. The lowest one's kinetic energy is 82% In and 18% Br, and the highest one's 59% Br and 41% In. With the field that a long polar wave brings, the highest frequency in any direction is 127 cm⁻¹."], "on_the_method": {"caveats": ["The static permittivity is too unsure to count as a result. A polar vibration, at 14 cm⁻¹, is too near zero to tell whether the crystal would distort, since for such a vibration a real frequency under 20 cm⁻¹ can't be told from an imaginary one.", "Its layers, chains or molecules are all but unbound in this functional, so its volume probably depends on where the relaxation stopped."]}}, "run_times": {"this_calculation": ["Our DFT code, RPBE DFPT Γ-point phonons, permittivity and Born charges with their ground state (4 atoms, 72 k-points, 96-point k-mesh for the field's response in a reduced basis): 82 s on 4 vCPUs (AMD EPYC)."]}}